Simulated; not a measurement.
{"formula": "C16H22O14P4Pr2", "space_group": "P-1", "property": "refractive index and optical absorption", "method": {"name": "r²SCAN+rVV10 by independent particles, moved to HSE06's gap, without excitons, local fields, phonons or spin–orbit coupling", "program": "our DFT code"}, "notes": ["Local fields, which are strong in a molecule or a molecular ion, would lower the index most along its bonds, and can halve the birefringence, though they hardly changed a carbonate's. The 4f electrons of Pr are held in the core, so every transition from or to them is missing, and the real crystal can absorb light below these onsets.", "The remaining notes are on the crystal's structure and ground state.", "Pr is calculated as trivalent, with its 4f electrons held in the core, so their moment and levels are left out. Its PAW file is pslibrary's, regenerated with an added f projector that was set by agreement with VASP.", "Pr's filled 4f level can really lie above the anions' bands, and narrow the gap greatly.", "The gap in r²SCAN+rVV10 is usually too narrow, unless a real 4f level lies inside it."], "values": {"refractive_index_at_long_wavelengths": 1.73, "electronic_permittivity": 2.99, "refractive_index_at_589_nm": 1.76, "refractive_index_at_589_nm_by_polarisation": {"at 47° from b": 1.63, "at 25° from a": 1.78, "at 39° from c": 1.86}, "birefringence_at_long_wavelengths": 0.194, "birefringence_at_589_nm": 0.221, "abbe_number": 33, "onset_of_direct_absorption_at_1_per_μm_eV": 4.98, "onset_above_band_gap_eV": 0.28, "onset_of_direct_absorption_at_10_per_μm_eV": 5.03, "direct_absorption_at_589_nm_per_μm": 0, "efficiency_of_an_ideal_solar_cell_0.5_μm_thick_by_direct_absorption_percent": 0.0}, "structure": {"cell": {"a": 5.63, "b": 9.496, "c": 11.559, "alpha": 73.36, "beta": 80.06, "gamma": 77.74}, "sites": [["Pr", "2i", 0.1531, 0.1808, 0.4865], ["H", "2i", 0.1021, 0.6845, 0.1999], ["H", "2i", 0.1613, 0.7194, 0.8542], ["H", "2i", 0.1947, 0.2326, 0.838], ["H", "2i", 0.2165, 0.0363, 0.1557], ["H", "2i", 0.3338, 0.4735, 0.1227], ["H", "2i", 0.3307, 0.6943, 0.3663], ["H", "2i", 0.3502, 0.858, 0.3613], ["H", "2i", 0.3941, 0.338, 0.9625], ["H", "2i", 0.4316, 0.8862, 0.016], ["H", "2i", 0.439, 0.7611, 0.8718], ["H", "2i", 0.4783, 0.5679, 0.6705], ["C", "2i", 0.0331, 0.4209, 0.9109], ["C", "2i", 0.0705, 0.3394, 0.8145], ["C", "2i", 0.12, 0.0213, 0.0876], ["C", "2i", 0.1254, 0.9137, 0.9192], ["C", "2i", 0.1875, 0.485, 0.0687], ["C", "2i", 0.22, 0.408, 0.9801], ["C", "2i", 0.2415, 0.9366, 0.0081], ["C", "2i", 0.2595, 0.812, 0.8418], ["P", "2i", 0.1934, 0.4457, 0.6695], ["P", "2i", 0.3251, 0.874, 0.6784], ["O", "2i", 0.041, 0.5993, 0.6394], ["O", "2i", 0.0861, 0.9241, 0.6183], ["O", "2i", 0.2225, 0.3522, 0.5809], ["O", "2i", 0.234, 0.7905, 0.3731], ["O", "2i", 0.4673, 0.0054, 0.6325], ["O", "2i", 0.4612, 0.4602, 0.687], ["O", "2i", 0.4896, 0.7384, 0.6435]], "relaxed_in": "r²SCAN+rVV10", "starting_structure": "a measured one from the Crystallography Open Database"}, "ground_state": {"method": "r²SCAN+rVV10", "program": "our DFT code", "energy_above_hull_meV_per_atom": 95, "magnetic_order_without_4f_moments": "none"}, "notes_on_the_results": {"notes": ["Every transition is moved up by 0.78 eV, which makes the least direct gap 4.70 eV, as in HSE06. That is also its band gap.", "The transition across r²SCAN+rVV10's least direct gap, at Γ, is weak: its Kane energy 2|p|²/m is 0.07 eV, as a mean over polarisations. The first transition at that point whose mean Kane energy is 1 eV or more lies 0.44 eV higher.", "Some polarisation reaches 1 per μm at 4.85 eV, and at 5.58 eV all of them do, a spread of 0.72 eV. The first polarisation lies at 14° from c and the last at 43° from b, 78° apart.", "Up to 12 eV, the mean ε₂, smoothed, has peaks of 3.3 at 5.6 eV and 1.6 at 8.4 eV.", "The onsets share the error of HSE06's gap. In our tests on crystals other than halides to which it gave 4 to 6 eV, HSE06 missed 14 measured band gaps by 0.4 eV on average, nearly always too narrow, and 28 edges of absorption by as much, either way."], "on_the_method": {"known_error": "We have no test with 4f electrons held in the core, and in our tests on 54 other crystals with direct gaps over 1.2 eV, it missed the refractive index measured below the gap by 3% on average."}}, "run_times": {"this_property": ["Our DFT code, HSE06 single point with band energies (58 atoms, 12 k-points, bands at 5 k-points): 4.1 min on 32 vCPUs (AMD EPYC).", "Our DFT code, r²SCAN+rVV10 single point with independent-particle optics, 2 runs (58 atoms, 30 k-points): 41 s (1 k-point for the optics, 98 empty bands) and 9.7 min (150 empty bands) on 16 vCPUs (AMD EPYC).", "Together these used 4.9 vCPU-hours."]}}